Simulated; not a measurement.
{"material": "ZrO2 with Mg on 3.12% of the cation sites, compensating vacancies on 1.56% of the O sites and uncompensated vacancies on 3.12% of the O sites, stress-free", "series": ["ZrO2 with 1 Mg on cation sites, 1 anion vacancy and n uncompensated anion vacancies, in a cell of 32 formula units, stress-free: the number n changes", "Fluorite oxides with 1 Mg on cation sites, 1 anion vacancy and 2 uncompensated anion vacancies, in a cell of 32 formula units, stress-free: the host changes", "ZrO2 with 1 X on cation sites, 1 anion vacancy and 2 uncompensated anion vacancies, in a cell of 32 formula units, stress-free: the element X changes"], "method": "Plane-wave PAW DFT in our DFT code, with static nuclei, in a neutral periodic cell of 32 formula units, Zr31MgO61. Structures were searched with the learned potential PET-MAD, which also proposed the steps, and relaxed on r²SCAN+rVV10's forces at the k-point (¼, ¼, ¼). Values in r²SCAN, PBEsol and LDA are each relaxed again in that functional, on its own lattice, and HSE06's are single points on the r²SCAN+rVV10 structures. Energies, gaps and charges are taken on four k-points that include Γ, after a search for lower electronic states, which also tries spin in the main method, and in the others if the gap is narrow. A gap is between the last filled and the first empty level there, a defect's included. The smooth cutoff is centred at 570 eV, or 510 eV in HSE06. The cell's edges are free and its angles held, but for the monoclinic phase's own. The polar phase's long axis is a, its polar and spacer layers alternate along b, and its polar axis is c. Space groups are those of the pure oxides. Each phase was tested for a plateau by relaxing its atoms further, towards 0.001 eV/Å, and then its cell if they moved, and any fall of over 0.5 meV per formula unit was kept. The cations are in one fixed quasi-random arrangement. Coordinations are Hoppe's effective ones, with their weighted bond lengths. PET-MAD tried each compensating vacancy or guest anion on each site in turn, separately in each stress-free phase. Uncompensated vacancies were put in one at a time, and r²SCAN+rVV10 tried each on every distinct site of each stress-free phase. The search for the tetragonal phase leans against forms in which Hf and Zr lose their eighth bond, and of two searches for a sevenfold phase, one that keeps it whole is preferred to one that half collapses. Two cells' levels are lined up by the mean electrostatic potential at their O atoms. There is no vibrational, surface or interface energy.", "known_errors": ["The checks against measurements give mean differences, for r²SCAN+rVV10 unless another method is named. Our marks were set beforehand. A value's is in brackets, and changes between compositions or stresses have to be within 50% of their size, with 80% going the right way.", "The polar phase's lattice constants, against measured ones of HfO2 with Ce, Y or Zr and of ZrO2: 0.6% off on 16 values (mark 1%). This met our marks.", "The HSE06 gap, against a film of Hf0.5Zr0.5O2: 6% too high on 1 value (mark 10%). This met our marks.", "The tetragonal phase's energy over the monoclinic's at 0 K, against the heats of that change in hot HfO2 and ZrO2: 28% too high on 2 values (mark 30%); the change is 98% off. This missed our marks.", "Whether the dopants with which one lab found a high remanent polarisation (Y, La, Sr, Ba, Nd, Sm and Er) favour polar over monoclinic HfO2, at 6.25%, more than those with a low one (Al, Ga, In, Mg, Co and Ni): 42 of 42 pairs go the right way. This met our marks. The order within either group wasn't tested.", "Which way HfO2's phases move with more Y, Sr, Ba, Mg or Ce, against experiment: 5 of 6 go the right way. This met our marks. The wrong one is Mg's.", "Other dopants weren't checked, nor the effects of vacancies or strain.", "VASP's r²SCAN+rVV10 differs by 6% on 23 energies (of 36 meV per formula unit on average).", "In undoped crystals, on 33 energies (of 47 meV per formula unit on average), the differences from the RPA are 6% for r²SCAN+rVV10, 33% for r²SCAN, 13% for PBEsol, 35% for LDA and 50% for HSE06.", "A doped cell's stress-free phases are searched twice, the second time harder. So a lower form may remain.", "Another quasi-random arrangement of the dopants changed 84 energies between phases by 24% on average, and 28 meV per formula unit at most."], "energy_over_the_polar_phase_meV_per_formula_unit": {"monoclinic (P2₁/c)": {"r²SCAN+rVV10": -25.2, "r²SCAN": -41.4, "PBEsol": -41.4, "LDA": -28.7, "HSE06": -53.9, "methods_agree_on_the_sign": "yes"}, "antipolar orthorhombic (Pbca)": {"r²SCAN+rVV10": -10.3, "r²SCAN": -6.9, "PBEsol": -9.0, "LDA": -10.2, "HSE06": -3.9, "methods_agree_on_the_sign": "yes"}, "tetragonal (P4₂/nmc)": {"r²SCAN+rVV10": 10.0, "r²SCAN": 14.3, "PBEsol": 9.9, "LDA": -5.9, "HSE06": 15.5, "methods_agree_on_the_sign": "no"}}, "lowest_of_these": {"r²SCAN+rVV10": "monoclinic", "r²SCAN": "monoclinic", "PBEsol": "monoclinic", "LDA": "monoclinic", "HSE06": "monoclinic"}, "changes": {"from": "ZrO2 with Mg on 3.12% of the cation sites and compensating vacancies on 1.56% of the O sites, stress-free", "the monoclinic (P2₁/c) phase's energy over the polar phase's, in meV per formula unit": {"r²SCAN+rVV10": 8.6, "r²SCAN": 8.0, "PBEsol": 9.8, "LDA": 9.4, "HSE06": 8.6, "methods_agree_on_the_sign": "yes"}, "the antipolar orthorhombic (Pbca) phase's energy over the polar phase's, in meV per formula unit": {"r²SCAN+rVV10": 0.2, "r²SCAN": 0.0, "PBEsol": -0.8, "LDA": -0.3, "HSE06": 0.6, "methods_agree_on_the_sign": "too close to tell"}, "the tetragonal (P4₂/nmc) phase's energy over the polar phase's, in meV per formula unit": {"r²SCAN+rVV10": -5.5, "r²SCAN": -6.4, "PBEsol": -5.2, "LDA": -3.7, "HSE06": -6.1, "methods_agree_on_the_sign": "yes"}, "the polar phase's gap, in eV": {"r²SCAN+rVV10": -2.44, "r²SCAN": -2.5, "PBEsol": -2.36, "LDA": -2.38, "HSE06": -2.92, "methods_agree_on_the_sign": "yes"}, "the polar phase's last filled and first empty levels, in eV": {"HSE06": [3.01, 0.08]}}, "phases": {"polar orthorhombic (Pca2₁)": {"search": "The last vacancy had 62 distinct sites, and r²SCAN+rVV10 refined 6.", "r²SCAN+rVV10": {"a_b_c_A": [5.241, 5.058, 5.083], "volume_per_cation_site_A3": 33.69, "by_element": {"Mg": {"coordination": 5.7, "bond_A": 2.123, "bader_charge_e": 1.77}, "Zr": {"coordination": 6.4, "bond_A": 2.14, "bader_charge_e": 2.61}, "O": {"coordination": 3.4, "bond_A": 2.14, "bader_charge_e": -1.35}}, "mean_anion_shifts_from_fluorite_A": {"tetragonal_along_a": 0.343, "polar_along_c": 0.27, "antipolar_along_c": 0.262}, "rms_shift_from_the_pure_phase_A": 0.11}, "r²SCAN": {"a_b_c_A": [5.257, 5.07, 5.097]}, "PBEsol": {"a_b_c_A": [5.226, 5.048, 5.071]}, "LDA": {"a_b_c_A": [5.181, 5.013, 5.032]}, "gap_eV": {"r²SCAN+rVV10": 1.56, "r²SCAN": 1.57, "PBEsol": 1.23, "LDA": 1.18, "HSE06": 2.22}, "lowest_sites_found": [{"what": "anion vacancy", "bonded_sites": ["Zr", "Zr", "Zr", "Zr"], "nearest_dopant_A": 4.0, "nearest_vacancy_A": 2.8}, {"what": "anion vacancy", "bonded_sites": ["Zr", "Zr", "Zr", "Zr"], "nearest_dopant_A": 5.6, "nearest_vacancy_A": 4.2}, {"what": "anion vacancy", "bonded_sites": ["Mg", "Zr", "Zr"], "nearest_dopant_A": 2.0, "nearest_vacancy_A": 2.8}]}, "monoclinic (P2₁/c)": {"search": "The last vacancy had 62 distinct sites, and r²SCAN+rVV10 refined 6.", "r²SCAN+rVV10": {"a_b_c_A": [5.305, 5.14, 5.198], "angles_deg": [90.0, 90.0, 99.2], "volume_per_cation_site_A3": 34.98, "by_element": {"Mg": {"coordination": 5.7, "bond_A": 2.111, "bader_charge_e": 1.77}, "Zr": {"coordination": 6.4, "bond_A": 2.136, "bader_charge_e": 2.6}, "O": {"coordination": 3.4, "bond_A": 2.137, "bader_charge_e": -1.35}}}, "r²SCAN": {"a_b_c_A": [5.327, 5.157, 5.201], "angles_deg": [90.0, 90.0, 99.3]}, "PBEsol": {"a_b_c_A": [5.293, 5.132, 5.188], "angles_deg": [90.0, 90.0, 99.5]}, "LDA": {"a_b_c_A": [5.243, 5.091, 5.156], "angles_deg": [90.0, 90.0, 99.4]}, "gap_eV": {"r²SCAN+rVV10": 0.98, "r²SCAN": 1.01, "PBEsol": 0.7, "LDA": 0.63, "HSE06": 1.5}, "last_filled_and_first_empty_levels'_shifts_from_the_polar_phase_eV": {"HSE06": [0.5, -0.22]}, "lowest_sites_found": [{"what": "anion vacancy", "bonded_sites": ["Zr", "Zr", "Zr", "Zr"], "nearest_dopant_A": 6.0, "nearest_vacancy_A": 4.1}, {"what": "anion vacancy", "bonded_sites": ["Mg", "Zr", "Zr"], "nearest_dopant_A": 2.0, "nearest_vacancy_A": 4.1}, {"what": "anion vacancy", "bonded_sites": ["Zr", "Zr", "Zr"], "nearest_dopant_A": 4.9, "nearest_vacancy_A": 4.3}]}, "antipolar orthorhombic (Pbca)": {"search": "The last vacancy had 62 distinct sites, and r²SCAN+rVV10 refined 6.", "r²SCAN+rVV10": {"a_b_c_A": [5.247, 5.03, 5.074], "volume_per_cation_site_A3": 33.47, "by_element": {"Mg": {"coordination": 5.9, "bond_A": 2.129, "bader_charge_e": 1.77}, "Zr": {"coordination": 6.5, "bond_A": 2.142, "bader_charge_e": 2.61}, "O": {"coordination": 3.4, "bond_A": 2.141, "bader_charge_e": -1.35}}}, "r²SCAN": {"a_b_c_A": [5.255, 5.044, 5.089]}, "PBEsol": {"a_b_c_A": [5.235, 5.019, 5.062]}, "LDA": {"a_b_c_A": [5.198, 4.983, 5.019]}, "gap_eV": {"r²SCAN+rVV10": 1.64, "r²SCAN": 1.67, "PBEsol": 1.35, "LDA": 1.29, "HSE06": 2.24}, "last_filled_and_first_empty_levels'_shifts_from_the_polar_phase_eV": {"HSE06": [-0.31, -0.28]}, "lowest_sites_found": [{"what": "anion vacancy", "bonded_sites": ["Zr", "Zr", "Zr", "Zr"], "nearest_dopant_A": 5.4, "nearest_vacancy_A": 4.2}, {"what": "anion vacancy", "bonded_sites": ["Zr", "Zr", "Zr", "Zr"], "nearest_dopant_A": 5.7, "nearest_vacancy_A": 4.3}, {"what": "anion vacancy", "bonded_sites": ["Mg", "Zr", "Zr"], "nearest_dopant_A": 2.0, "nearest_vacancy_A": 4.2}]}, "tetragonal (P4₂/nmc)": {"search": "The last vacancy had 38 distinct sites, and r²SCAN+rVV10 refined 6.", "r²SCAN+rVV10": {"a_b_c_A": [5.176, 5.074, 5.074], "volume_per_cation_site_A3": 33.31, "by_element": {"Mg": {"coordination": 5.1, "bond_A": 2.097, "bader_charge_e": 1.77}, "Zr": {"coordination": 6.5, "bond_A": 2.153, "bader_charge_e": 2.62}, "O": {"coordination": 3.4, "bond_A": 2.152, "bader_charge_e": -1.36}}, "rms_shift_from_the_pure_phase_A": 0.12, "share_of_Hf_and_Zr_with_eight_bonds_of_those_that_vacancies_allow": 1}, "r²SCAN": {"a_b_c_A": [5.2, 5.085, 5.085]}, "PBEsol": {"a_b_c_A": [5.155, 5.062, 5.062]}, "LDA": {"a_b_c_A": [5.093, 5.024, 5.024]}, "gap_eV": {"r²SCAN+rVV10": 1.06, "r²SCAN": 1.11, "PBEsol": 0.77, "LDA": 0.7, "HSE06": 1.66}, "last_filled_and_first_empty_levels'_shifts_from_the_polar_phase_eV": {"HSE06": [0.63, 0.07]}, "lowest_sites_found": [{"what": "anion vacancy", "bonded_sites": ["Zr", "Zr", "Zr", "Zr"], "nearest_dopant_A": 5.5, "nearest_vacancy_A": 3.6}, {"what": "anion vacancy", "bonded_sites": ["Mg", "Zr", "Zr", "Zr"], "nearest_dopant_A": 2.1, "nearest_vacancy_A": 3.6}, {"what": "anion vacancy", "bonded_sites": ["Zr", "Zr", "Zr", "Zr"], "nearest_dopant_A": 5.6, "nearest_vacancy_A": 4.4}]}, "non-polar orthorhombic (Pbcn)": {"not_found": "The Pbcn phase wasn't found with fewer vacancies, so there was no cell to put these in."}}, "r²SCAN+rVV10_structure_of_the_polar_phase": {"cell_A": [[10.483, 0.0, 0.0], [0.0, 10.116, 0.0], [0.0, 0.0, 10.166]], "fractional_positions": {"Mg": "0.0245 0.0239 0.0115", "Zr": "0.0162 0.0098 0.4943; 0.9850 0.2407 0.2450; 0.9864 0.2369 0.7505; 0.0110 0.5121 0.9974; 0.0150 0.5048 0.4997; 0.9862 0.7447 0.2503; 0.9994 0.7392 0.7463; 0.2326 0.0102 0.2474; 0.2277 0.0073 0.7490; 0.2637 0.2400 0.9966; 0.2659 0.2411 0.4986; 0.2329 0.5082 0.2475; 0.2341 0.5035 0.7527; 0.2601 0.7480 0.9979; 0.2658 0.7428 0.4994; 0.5171 0.0091 0.9957; 0.5165 0.0090 0.4988; 0.4847 0.2420 0.2489; 0.4845 0.2396 0.7467; 0.5113 0.5039 0.0030; 0.5167 0.5086 0.5003; 0.4824 0.7413 0.2514; 0.4820 0.7426 0.7494; 0.7389 0.0118 0.2457; 0.7381 0.0079 0.7482; 0.7691 0.2370 0.9974; 0.7663 0.2417 0.4994; 0.7377 0.5052 0.2524; 0.7370 0.5080 0.7552; 0.7435 0.7358 0.0197; 0.7676 0.7432 0.5039", "O": "0.1365 0.1487 0.1265; 0.1172 0.1463 0.3745; 0.1343 0.1413 0.6235; 0.1219 0.1444 0.8742; 0.0649 0.4134 0.1818; 0.1850 0.4104 0.4285; 0.0689 0.4037 0.6750; 0.1817 0.4141 0.9330; 0.1308 0.6454 0.1178; 0.1164 0.6446 0.3765; 0.1371 0.6438 0.6329; 0.0695 0.9080 0.1798; 0.1851 0.9098 0.4256; 0.0689 0.9072 0.6643; 0.1366 0.8764 0.9053; 0.3861 0.1063 0.1232; 0.3676 0.1074 0.3731; 0.3834 0.1032 0.6237; 0.3653 0.1025 0.8739; 0.3195 0.3436 0.1776; 0.4351 0.3399 0.4310; 0.3174 0.3362 0.6797; 0.4329 0.3385 0.9266; 0.3870 0.6097 0.1251; 0.3651 0.6058 0.3756; 0.3861 0.6058 0.6256; 0.3546 0.6121 0.8757; 0.3186 0.8449 0.1734; 0.4330 0.8413 0.4275; 0.3174 0.8411 0.6769; 0.4232 0.8485 0.9226; 0.6327 0.1424 0.1241; 0.6176 0.1427 0.3727; 0.6336 0.1440 0.6236; 0.6170 0.1440 0.8741; 0.5670 0.4144 0.1823; 0.6830 0.4092 0.4338; 0.5690 0.4115 0.6842; 0.6866 0.4136 0.9333; 0.6164 0.6437 0.3719; 0.6376 0.6435 0.6299; 0.6070 0.6446 0.8864; 0.5782 0.8932 0.1628; 0.6843 0.9076 0.4253; 0.5695 0.9068 0.6758; 0.6887 0.9071 0.9251; 0.8833 0.1066 0.1227; 0.8670 0.1067 0.3727; 0.8851 0.1072 0.6219; 0.8676 0.1042 0.8723; 0.8161 0.3376 0.1780; 0.9327 0.3409 0.4270; 0.8165 0.3421 0.6796; 0.9301 0.3464 0.9227; 0.8747 0.6062 0.1293; 0.8657 0.6069 0.3811; 0.8894 0.6041 0.6323; 0.8724 0.6423 0.8860; 0.8220 0.8427 0.1731; 0.9325 0.8414 0.4271; 0.8254 0.8414 0.6840"}}, "run_times": ["one phase's search with PET-MAD, and its r²SCAN+rVV10 relaxations in our DFT code, 5 runs (95 atoms): 528 to 656 s each on 4 vCPUs (AMD EPYC).", "one phase's search with PET-MAD, and its r²SCAN+rVV10 relaxations in our DFT code, 5 runs (95 atoms): 597 to 1,174 s each on 8 vCPUs (AMD EPYC).", "r²SCAN+rVV10 single points in our DFT code with a vacancy on each distinct site, and relaxations with steps from PET-MAD, 8 runs (93 to 94 atoms): 1,758 to 4,558 s each on 8 vCPUs (AMD EPYC 9755, Intel Xeon).", "tighter r²SCAN+rVV10 relaxations of the phases in our DFT code, 4 runs (93 atoms): 59 to 67 s each on 8 vCPUs (AMD EPYC 9755).", "r²SCAN+rVV10 single points in our DFT code, with a search for lower electronic states and Bader charges (93 atoms): 2,456 s on 8 vCPUs (AMD EPYC 9755).", "the phases, bands and saddle relaxed again in r²SCAN, in our DFT code, with steps from PET-MAD (93 atoms): 3,089 s on 8 vCPUs (AMD EPYC 9755).", "tighter r²SCAN relaxations of the phases in our DFT code (93 atoms): 289 s on 8 vCPUs (AMD EPYC 9755).", "r²SCAN single points in our DFT code, with a search for lower electronic states (93 atoms): 556 s on 8 vCPUs (AMD EPYC 9755).", "the phases, bands and saddle relaxed again in PBEsol, in our DFT code, with steps from PET-MAD (93 atoms): 2,925 s on 8 vCPUs (AMD EPYC 9755).", "tighter PBEsol relaxations of the phases in our DFT code (93 atoms): 142 s on 8 vCPUs (AMD EPYC 9755).", "PBEsol single points in our DFT code, with a search for lower electronic states (93 atoms): 250 s on 8 vCPUs (AMD EPYC 9755).", "the phases, bands and saddle relaxed again in LDA, in our DFT code, with steps from PET-MAD (93 atoms): 2,938 s on 8 vCPUs (AMD EPYC 9755).", "tighter LDA relaxations of the phases in our DFT code (93 atoms): 163 s on 8 vCPUs (AMD EPYC 9755).", "LDA single points in our DFT code, with a search for lower electronic states (93 atoms): 420 s on 8 vCPUs (AMD EPYC 9755).", "HSE06 single points in our DFT code, with a search for lower electronic states (93 atoms): 156 s on one H100."]}